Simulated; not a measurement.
{"series": "Ions by the loss of NMe3 from MCl3(NMe3), in the gas", "what_changes": "the central atom, M", "about": "These values are gathered from the members' own records, and the series may have further members that aren't given here. A pair of members is compared in the methods that have both. The methods disagree on it if two put it in opposite orders, each by more than any stated margin, and it's otherwise too close to tell if one is within that margin. Signs are counted likewise. A percentage is null where the mean size is within the margin. Agreement between methods doesn't show that they're right.", "quantities": [{"quantity": "the threshold at 0 K of dissociative ionisation, in eV", "methods_and_checks": ["A threshold is the least energy that an electron has to bring for the parts at rest, with no barrier or resonance calculated, and a negative one means that the step gives out energy. Single points in PySCF, in a triple-zeta basis with diffuse functions (quadruple zeta for CCSD(T)), on ωB97X-D3(BJ) structures, with a shared spin–orbit shift and, unless the value is vertical, zero-point energy. A member may never have been made. Each ion has the lowest form that any start reached. Other isomers weren't searched for, and may lie lower. The check that follows covers only the members that are marked as within it. On 16 measured thresholds of dissociative ionisation (of halomethanes, three hydrides and three carbonyls), ωB97M-V is off by a mean of 0.25 eV (2.1%), which passes the limit of 3% that was set beforehand, as do its trends."], "members": [{"member": "e⁻ + ScCl3(NMe3) → ScCl3⁺ + NMe3 + 2 e⁻", "ωB97M-V": 12.77, "PBE0-D3(BJ)": 12.55, "r²SCAN-D4": 12.46, "B2GP-PLYP-D3(BJ)": 12.92}, {"member": "e⁻ + YCl3(NMe3) → YCl3⁺ + NMe3 + 2 e⁻", "ωB97M-V": 12.35, "PBE0-D3(BJ)": 12.12, "r²SCAN-D4": 12.02, "B2GP-PLYP-D3(BJ)": 12.48}, {"member": "e⁻ + LaCl3(NMe3) → LaCl3⁺ + NMe3 + 2 e⁻", "ωB97M-V": 11.62, "PBE0-D3(BJ)": 11.42, "r²SCAN-D4": 11.31, "B2GP-PLYP-D3(BJ)": 11.76}, {"member": "e⁻ + BCl3(NMe3) → BCl3⁺ + NMe3 + 2 e⁻", "ωB97M-V": 12.75, "PBE0-D3(BJ)": 12.53, "r²SCAN-D4": 12.36, "B2GP-PLYP-D3(BJ)": 12.74, "CCSD(T)": 12.96}, {"member": "e⁻ + AlCl3(NMe3) → AlCl3⁺ + NMe3 + 2 e⁻", "ωB97M-V": 13.27, "PBE0-D3(BJ)": 13.06, "r²SCAN-D4": 12.97, "B2GP-PLYP-D3(BJ)": 13.32, "CCSD(T)": 13.46}, {"member": "e⁻ + InCl3(NMe3) → InCl3⁺ + NMe3 + 2 e⁻", "ωB97M-V": 12.6, "PBE0-D3(BJ)": 12.35, "r²SCAN-D4": 12.32, "B2GP-PLYP-D3(BJ)": 12.67}], "agreement": {"margin": 0.05, "all methods": {"on_each_member's_sign": {"agree": 6, "disagree": 0}, "on_each_pair's_order": {"agree": 13, "disagree": 0, "too_close_to_tell": 2}}, "PBE0-D3(BJ) against ωB97M-V": {"on_each_member's_sign": {"agree": 6, "disagree": 0}, "on_each_pair's_order": {"agree": 14, "disagree": 0, "too_close_to_tell": 1}, "mean_difference": -0.222, "mean_absolute_difference_as_percent_of_the_mean_size": 1.8, "mean_absolute_difference_in_changes_between_members_as_percent_of_their_mean_size": 3.2}, "r²SCAN-D4 against ωB97M-V": {"on_each_member's_sign": {"agree": 6, "disagree": 0}, "on_each_pair's_order": {"agree": 13, "disagree": 0, "too_close_to_tell": 2}, "mean_difference": -0.32, "mean_absolute_difference_as_percent_of_the_mean_size": 2.5, "mean_absolute_difference_in_changes_between_members_as_percent_of_their_mean_size": 6.6}, "B2GP-PLYP-D3(BJ) against ωB97M-V": {"on_each_member's_sign": {"agree": 6, "disagree": 0}, "on_each_pair's_order": {"agree": 14, "disagree": 0, "too_close_to_tell": 1}, "mean_difference": 0.0883, "mean_absolute_difference_as_percent_of_the_mean_size": 0.7, "mean_absolute_difference_in_changes_between_members_as_percent_of_their_mean_size": 11.7}, "CCSD(T) against ωB97M-V": {"on_each_member's_sign": {"agree": 2, "disagree": 0}, "on_each_pair's_order": {"agree": 1, "disagree": 0}, "mean_difference": 0.2, "mean_absolute_difference_as_percent_of_the_mean_size": 1.5, "mean_absolute_difference_in_changes_between_members_as_percent_of_their_mean_size": 3.8}}}, {"quantity": "the threshold at 0 K of dissociative attachment, with the electron on what remains, in eV", "methods_and_checks": ["A threshold is the least energy that an electron has to bring for the parts at rest, with no barrier or resonance calculated, and a negative one means that the step gives out energy. Single points in PySCF, in a triple-zeta basis with diffuse functions (quadruple zeta for CCSD(T)), on ωB97X-D3(BJ) structures, with a shared spin–orbit shift and, unless the value is vertical, zero-point energy. A member may never have been made. Each ion has the lowest form that any start reached. Other isomers weren't searched for, and may lie lower. Thresholds of attachment aren't checked against measurements."], "members": [{"member": "e⁻ + ScCl3(NMe3) → ScCl3⁻ + NMe3", "ωB97M-V": -0.08, "PBE0-D3(BJ)": -0.04, "r²SCAN-D4": -0.03, "B2GP-PLYP-D3(BJ)": 0.19}, {"member": "e⁻ + YCl3(NMe3) → YCl3⁻ + NMe3", "ωB97M-V": 0.29, "PBE0-D3(BJ)": 0.18, "r²SCAN-D4": 0.11, "B2GP-PLYP-D3(BJ)": 0.35}, {"member": "e⁻ + LaCl3(NMe3) → LaCl3⁻ + NMe3", "ωB97M-V": 0.14, "PBE0-D3(BJ)": 0.02, "r²SCAN-D4": -0.06, "B2GP-PLYP-D3(BJ)": 0.19}, {"member": "e⁻ + BCl3(NMe3) → BCl3⁻ + NMe3", "ωB97M-V": 0.93, "PBE0-D3(BJ)": 0.71, "r²SCAN-D4": 0.57, "B2GP-PLYP-D3(BJ)": 0.87, "CCSD(T)": 0.92}, {"member": "e⁻ + AlCl3(NMe3) → AlCl3⁻ + NMe3", "ωB97M-V": 0.65, "PBE0-D3(BJ)": 0.42, "r²SCAN-D4": 0.38, "B2GP-PLYP-D3(BJ)": 0.61, "CCSD(T)": 0.6}, {"member": "e⁻ + InCl3(NMe3) → InCl3⁻ + NMe3", "ωB97M-V": -0.84, "PBE0-D3(BJ)": -0.92, "r²SCAN-D4": -0.99, "B2GP-PLYP-D3(BJ)": -0.76}], "agreement": {"margin": 0.05, "all methods": {"on_each_member's_sign": {"agree": 4, "disagree": 2}, "on_each_pair's_order": {"agree": 14, "disagree": 0, "too_close_to_tell": 1}}, "PBE0-D3(BJ) against ωB97M-V": {"on_each_member's_sign": {"agree": 4, "disagree": 0, "too_close_to_tell": 2}, "on_each_pair's_order": {"agree": 15, "disagree": 0}, "mean_difference": -0.12, "mean_absolute_difference_as_percent_of_the_mean_size": 27.3, "mean_absolute_difference_in_changes_between_members_as_percent_of_their_mean_size": 15.9}, "r²SCAN-D4 against ωB97M-V": {"on_each_member's_sign": {"agree": 4, "disagree": 1, "too_close_to_tell": 1}, "on_each_pair's_order": {"agree": 14, "disagree": 0, "too_close_to_tell": 1}, "mean_difference": -0.185, "mean_absolute_difference_as_percent_of_the_mean_size": 41.3, "mean_absolute_difference_in_changes_between_members_as_percent_of_their_mean_size": 21.7}, "B2GP-PLYP-D3(BJ) against ωB97M-V": {"on_each_member's_sign": {"agree": 5, "disagree": 1}, "on_each_pair's_order": {"agree": 14, "disagree": 0, "too_close_to_tell": 1}, "mean_difference": 0.06, "mean_absolute_difference_as_percent_of_the_mean_size": 19.1, "mean_absolute_difference_in_changes_between_members_as_percent_of_their_mean_size": 18.1}, "CCSD(T) against ωB97M-V": {"on_each_member's_sign": {"agree": 2, "disagree": 0}, "on_each_pair's_order": {"agree": 1, "disagree": 0}, "mean_difference": -0.03, "mean_absolute_difference_as_percent_of_the_mean_size": 3.8, "mean_absolute_difference_in_changes_between_members_as_percent_of_their_mean_size": 14.3}}}]}